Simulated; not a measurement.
{"formula": "PdPt7", "space_group": "Fm-3m", "property": "magnetic ground state among collinear orders", "method": {"name": "r²SCAN", "program": "dft", "known_error": "On metals with no moment on V to Ni or in an f shell in our tests, it told rightly whether a magnet has a net moment or is an antiferromagnet in 4 of 7, gave moments to 7 of 18 that have no magnetic order, and made weak magnets' moments several times too large. Its competing phases and elements may have used one too. Put on one zero, their energies agreed within 0.13 meV per atom in nine of ten, but about one magnetic run in fifty ended in another state."}, "notes": ["The moments are spins alone, and a site's is that within a sphere whose radius is about 0.4 of its atom's shortest bond.", "A label such as Pt1 counts that element's sites, in the structure's order.", "The polarisation is averaged over about 0.1 eV.", "The values leave out spin–orbit coupling."], "caution": "Some of these results are doubtful; see the notes after them.", "structure": {"cell": {"a": 7.867}, "sites": [["Pd", "4a", 0, 0, 0], ["Pt", "4b", 0.5, 0.5, 0.5], ["Pt", "24d", 0, 0.25, 0.25]], "relaxed_in": "r²SCAN", "starting_structure": "a calculated one from the Open Quantum Materials Database"}, "values": {"magnetic_order": "ferromagnetic", "kind_of_order_is_decided_in_this_method": false, "net_moment_μB_per_formula_unit": 1.59, "magnetisation_T": 0.15, "site_moments_μB": {"Pd": 0.23, "Pt1": 0.2, "Pt2": 0.2}, "spin_polarisation_at_fermi_level_percent": 0, "list_of_orders": [{"order": "parallel spins", "energy_meV_per_magnetic_atom": -2.5}, {"order": "no moments", "energy_meV_per_magnetic_atom": 0}]}, "ground_state": {"method": "r²SCAN", "program": "dft", "energy_above_hull_meV_per_atom": 0}, "notes_on_the_results": {"notes": ["By their coarse meshes of k-points, the list's energies can be several meV off.", "The magnetic order is undecided, since the lowest states are too close to rank with confidence. One of them has no moments, and the values are for another. DFT often gives a metal weak moments that the real one lacks, so this one's may not be real.", "This is the lowest state found from 14 collinear starts. The list's distances and energies, per Pd or Pt atom, are from rougher runs with fewer k-points, on the structure relaxed from parallel spins. With the full k-points, and relaxed only where that promised a gain, the best other state lies 0.5 meV per Pd or Pt atom higher."]}}